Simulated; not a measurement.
{"formula": "Yb2Ge2O7", "space_group": "Fd-3m", "property": "surface energy and band edges", "of": {"face": "(3 3 1)", "terminations": ["O, with O at 0.11 Å, 2 Yb (out of Yb3GeO4) at 0.39 Å and O at 0.67 Å beneath it as cut", "YbGeO4 (out of Yb3GeO4), with 2 O at 0.53 Å beneath it as cut"]}, "method": {"name": "r²SCAN on a slab", "program": "dft"}, "notes": ["The cut isn't flat, but goes round some atoms.", "The cut breaks 11.4 Yb–O (2.13 to 2.43 Å) and 8.5 Ge–O (1.90 Å) bonds per nm², for the two new faces together.", "The slab's two sides differ, so its energy and stress are their means, and any pair of numbers is in the order of the terminations.", "The slab is bare and stoichiometric. A learned potential (PET-OMat) chose its cut.", "The values leave out spin–orbit coupling.", "The remaining notes are on the crystal's structure and ground state.", "r²SCAN binds trivalent Yb too weakly, by about 0.6 eV for each Yb atom beyond its usual error, and divalent YbCl₂ by 0.4, in our tests against measurement. It also puts Yb's filled 4f levels too high, which narrows the gap of a compound of divalent Yb or closes it.", "Beside the open 4f shell of trivalent Ce, Eu or Yb, the gap in r²SCAN usually opens at the 4f levels, and was 4 to 8 times too narrow in our tests on five oxides.", "With spin–orbit coupling a gap in r²SCAN is usually too narrow, so it needn't be nearer the real one than the gap without.", "r²SCAN can choose the wrong magnetic order, or give one to a crystal that really has none."], "caution": "Some of these results are doubtful; see the notes after them.", "structure": {"origin_choice": 2, "cell": {"a": 9.83}, "sites": [["Yb", "16c", 0, 0, 0], ["Ge", "16d", 0.5, 0.5, 0.5], ["O", "8a", 0.125, 0.125, 0.125], ["O", "48f", 0.4222, 0.125, 0.125]], "relaxed_in": "r²SCAN", "starting_structure": "a measured one from the Crystallography Open Database", "slab": {"atoms": 176, "thickness_A": 18.0, "surface_cell": {"a": 6.95, "b": 15.54, "gamma": 77.1}}}, "values": {"mean_surface_energy_J_per_m2": null, "ionisation_energy_eV": null, "electron_affinity_eV": null}, "ground_state": {"method": "r²SCAN", "program": "dft", "energy_above_hull_meV_per_atom": 0, "magnetic_order": "ferromagnetic", "kind_of_order_is_decided_in_this_method": false}, "notes_on_the_results": {"notes": ["As cut, the slab has an electric field inside, from a polar cut or from charge that passes between its sides, and it wasn't relaxed. Another termination of this face needn't have one. Such a field tilts a slab's levels, and makes its energy depend on its thickness. So its figures are unreliable, and none is given as a value.", "The remaining notes are on the crystal's structure and ground state.", "The magnetic order is undecided, since the lowest states are too close to rank with confidence.", "The gap depends on the order: in r²SCAN and on the same k-points, another state, with opposed spins and no net moment, has a gap that is 0.08 eV wider."], "on_the_method": {"known_error": "None applies, since it gives no value."}}, "run_times": {"this_property": ["The learned potential PET-OMat, first guess at the structure, which DFT may not use (22 atoms): 8 s on 4 vCPUs (Intel Xeon).", "The learned potential PET-OMat, screening and relaxations of candidate slabs, 5 runs: from 2.5 min (at most 96 atoms, 1 face) to 6.3 min (at most 96 atoms, 4 faces) on 16 vCPUs (AMD EPYC), summing to 20 min.", "r²SCAN single point, 18 runs (spin-polarised): from 36 s (66 atoms, 6 k-points, cell with vacuum) to 53 min (176 atoms, 10 k-points, cell with vacuum) on 16 vCPUs, summing to 2.8 h.", "r²SCAN single point, 4 runs (22 atoms, spin-polarised): from 82 s (150 k-points) to 3.0 min (180 k-points) on 4 vCPUs (Intel Xeon), summing to 7.4 min.", "r²SCAN single point, 6 runs (spin-polarised, cell with vacuum): from 15 min to 57 min (both of those: 176 atoms, 32 k-points) on 32 vCPUs, summing to 3.3 h.", "r²SCAN relaxation in a fixed cell, 6 runs (spin-polarised, cell with vacuum): from 2.1 min (66 atoms, 12 k-points, 7 steps) to 14 min (110 atoms, 18 k-points, 5 steps) on 16 vCPUs, summing to 47 min.", "r²SCAN relaxation in a fixed cell, 2 runs (18 k-points, spin-polarised, cell with vacuum): 21 min (132 atoms, 8 steps) and 36 min (176 atoms, 7 steps) on 32 vCPUs (Intel Xeon).", "r²SCAN single point with band energies, 2 runs (spin-polarised, cell with vacuum): 38 min (176 atoms, 32 k-points, bands at 15 k-points) and 48 min (132 atoms, 40 k-points, bands at 17 k-points) on 32 vCPUs (Intel Xeon).", "r²SCAN single point with band energies, 2 runs (22 atoms, bands at 1 k-point, spin-polarised): 13 s (3×3×3 k-mesh) and 21 s (5×5×5 k-mesh) on 4 vCPUs (Intel Xeon).", "r²SCAN single point with band energies (110 atoms, 15 k-points, bands at 14 k-points, spin-polarised, cell with vacuum): 4.5 min on 16 vCPUs (AMD EPYC).", "HSE06 single point (22 atoms, 3×3×3 k-mesh, spin-polarised): 50 s on 16 vCPUs (AMD EPYC).", "HSE06 single point with band energies (22 atoms, 3×3×3 k-mesh, bands at 1 k-point, spin-polarised): 1.9 min on 16 vCPUs (AMD EPYC).", "HSE06 single point, with its SCF unconverged, 4 runs (spin-polarised, cell with vacuum): from 22 min (66 atoms, 6 k-points) to 2.9 h (110 atoms, 9 k-points) on 32 vCPUs (Intel Xeon), summing to 6.3 h.", "Together these used 450 vCPU-hours.", "These runs were for 7 cuts of its faces together."]}}